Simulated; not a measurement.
{"film": "amorphous In–Ga oxide (In:Ga = 2:1)", "defect": "one added H", "series": "Added H atoms in amorphous In–Ga oxide (In:Ga = 2:1), from site to site", "method": "Plane-wave PAW DFT in our DFT code, at the one k-point (¼, ¼, ¼) and at the film's own fixed lattice. r²SCAN found the structures, with the middle of a smooth cutoff at 330 eV in the searches and then at 540 eV. HSE06, DD-PBE0 and HISS are single points at those structures, at 510 eV. DD-PBE0 has 1/ε∞ = 0.259 of exact exchange, by the film's calculated ε∞, and HISS is a double range-separated hybrid. An even number of electrons was relaxed without spin, and then tested for a lower magnetic state in r²SCAN, but in the hybrids only at saddles with a narrow gap. \"HSE06, relaxed\" is no single point, but has each structure converged again in HSE06. At each charge DFT relaxed starting structures about the site, and for a full shell that stayed there a learned potential proposed more. The lowest form at the site was taken, which needn't be the lowest in the cell. Where hops were searched, it then settled, step by step, into any lower minimum that it reaches with its electrons kept, either over less than 0.2 eV or, if that minimum is no hop away, by a way no higher than its lowest hop. Values are for the settled form unless they say otherwise. H was searched throughout one sphere, of radius 3.5 Å about an O, so its forms lie at different places. At +1 it's a hydroxyl. At −1 it was searched as H⁻ on metal, and separately as a hydroxyl beside two electrons that metals trap within 4.2 Å of the H, and a level takes the lower of those in each method unless it says otherwise. That second search mostly began by drawing two metals together as the O between them made way. It had no learned potential, hops or settling, so how fast its form arises is unknown, and charge 0 wasn't started from it. A hop moves an O or H by over 1.5 Å to another site, or changes what an H is bonded to. It keeps any trapped electrons at every minimum and saddle on its way, and in r²SCAN has a barrier back of at least 0.15 eV. Its barrier is r²SCAN's highest saddle over the start, with no zero-point energy or correction for images. Where it has several, those within 0.1 eV of that one were tested too, and some lower ones, as where its prefactor is large. Its rate adds the waiting time over any of them that lengthens the wait by a quarter or more in some method. An untested one may still be the slowest. A rate is along that one way, and counts no time in any minimum but the start. A hop's end may fall further. A single hop may be undone, so these aren't the activation energies of diffusion. Climbing-image nudged elastic bands (NEBs) ran towards the likeliest neighbouring minima. A saddle was sought at each hump, and any that converged was relaxed down both sides, until saddles, or NEBs with no hump, joined the two ends, or a few rounds had run. The lowest hops found are given, with each sort of end in turn. Rates are from harmonic transition-state theory with quantum modes and no thermal expansion, times Skodje and Truhlar's tunnelling factor for a parabolic barrier. A prefactor is one saddle's rate divided by exp(−barrier/kT), so it includes the zero-point energy, which the barrier leaves out. Every method's rate has r²SCAN's prefactor, in which any other mode within 15 cm⁻¹ of zero counts as 15. The modes are the whole cell's, at the lower cutoff. Structures and charges are r²SCAN's. In, Ga and Zn count as bonded to O within 2.65, 2.35 and 2.5 Å, and to H within 2.45, 2.2 and 2.25. A bond to O is broken or made if it passes that by 0.15 Å on both sides. Coordinates are in Å from the O, the vacant site, the H or the middle of two H.", "film's_making": "The film is modelled by 8 cubic, periodic and stoichiometric cells of 180 atoms, with no surface and no hydrogen of their own. A learned potential cooled each from a melt, at 10 K/ps from 1,900 to 700 K, at no pressure. r²SCAN relaxed the cells to zero pressure, though a cube keeps a shear stress of about 1 GPa, and aged them: it put a vacancy (neutral, and +2) or a proton at each O, or a hydride beside each metal atom, relaxed, undid that and relaxed again, and kept any form that was over 0.04 eV lower with no O–O or metal–metal bond. A wider search can still find lower ones. A sputtered or ALD film isn't made so, and its structure may differ.", "known_errors": "At 34 sites r²SCAN's search was repeated with twice the effort and another seed. Of their 50 lowest barriers, 37 stayed within 0.05 eV. The rest moved by a median of 24%, and three several-fold, mostly as the defect began in another form. At the full cutoff and with opposite finite differences, 12 hops' r²SCAN prefactors moved by 0.08 of a decade (root mean square; 20%), but the harmonic approximation itself wasn't tested. Converged again in cells eight times as large, in r²SCAN at the lower cutoff, 61 barriers moved by 0.10 eV (root mean square; 12% of their mean), and most where the defect rearranges the film widely. Nine more had saddles whose filled level lay over r²SCAN's conduction edge or within 0.3 eV of it, and at least four of those ionised. Even with their electrons kept at the defect, the nine fell by 25% on average (17% in HSE06 at those structures), and two by over 75%. At the same structures, 31 r²SCAN barriers differed in VASP by 0.05 eV (root mean square; 6%). Against the RPA at the same structures, 36 barriers of defects with H were on average 12% lower in r²SCAN, and 7 to 8% in HSE06 and DD-PBE0, while HISS's scattered by 12%. For 24 of bare vacancies, the root mean square difference was 5% in HSE06 and DD-PBE0, 10% in r²SCAN and 14% in HISS. ", "lab_check": "We found no measurement of single hops in a film, or of H⁻'s, so only H⁺'s long-range diffusion was tested. For H⁺ in crystalline In₂O₃, HSE06's diffusivity at 450 °C was 6 times the measured one, within our bar of 30 times, but its activation energy was 44% (0.21 eV) too high, which misses our bar of 25%. In amorphous InGaZnO₄, HSE06's diffusivity (a geometric mean of eight cells) was off from four measured ones by a factor of 12 (from the logarithms' root mean square), within the bar of 30, being about 12 times too low at 100 °C and 19 times too high at 400. Its activation energy was 54% (0.44 eV) over the slope through those four, which misses the bar of 25%, and the other methods' were 46 to 68% over. The search was widened after the first comparison, in which HSE06 had a factor of 14 and 61%. The four are from one study, by way of a later paper's figure, of films rich in H whose ratio we took to be 1:1:1, and don't lie on one line: deuterium's slope up to 200 °C is 0.89 eV, and H's from 300 °C is 1.29. In crystalline ZnO, where we set no bar as measured slopes disagree, HSE06's diffusivity at 300 °C was about 85 times two measured ones, which traps may lower. Models of films' anneals and transistors' drift that were built on like calculations have missed their tests against measurements.", "cell": {"atoms": "In48 Ga24 O108", "side_Å": 13.11, "film's_density_g/cm³": 6.44}, "site": "cell 8, site 146, an O that was chosen at random, apart from its cell's others", "charges": [{"charge": "+1", "start": {"hydrogen_is": "a hydroxyl", "hydrogen": [{"nearest_O_Å": 1.006, "next_O_Å": 1.57, "between_those_O_Å": 2.47, "nearest_O's_metals": "In at 2.09 Å (7 O), In at 2.19 Å (6 O), In at 2.36 Å (6 O)", "Bader_charge_e": 0.61}]}, "search": "30 relaxations at neighbouring places, 44 NEBs and 47 saddles, after pooling with another search in this cell", "hops": [{"hop": "the proton moves to another O", "saddles_on_the_way": 2, "H_moves_Å": [1.97], "film's_change": {"furthest_move": "In by 0.85 Å", "move_over_0.5_Å": "1 In and 1 O", "bonds_broken": "2 In–O and 1 Ga–O", "bonds_made": "1 In–O"}, "saddle": {"its_unstable_mode_moves_most": "H", "hydrogen": [{"nearest_O_Å": 1.228, "next_O_Å": 1.24, "between_those_O_Å": 2.46, "nearest_O's_metals": "In at 2.16 Å (5 O), In at 2.19 Å (5 O), In at 2.41 Å (6 O)", "Bader_charge_e": 0.6}], "atoms_within_3.5_Å_of_the_moving_H_xyz": "H 0.00 0.00 0.00; O 0.90 0.38 -0.74; O -0.88 -0.48 0.72; In 1.41 -1.75 -0.91; O 1.09 1.27 1.82; In -2.18 1.24 0.30; In 0.32 -0.53 2.51; O -2.22 0.27 -1.60; In 0.31 2.06 -1.96; O 2.06 -1.68 1.21; In 2.53 1.76 0.36; O 0.07 -1.98 -2.55; In -1.58 -2.78 0.88; O 0.32 -3.36 -0.03"}, "end": {"hydrogen_is": "a hydroxyl", "hydrogen": [{"nearest_O_Å": 0.971, "next_O_Å": 2.33, "between_those_O_Å": 3.24, "nearest_O's_metals": "In at 2.23 Å (6 O), In at 2.30 Å (6 O), In at 2.32 Å (6 O)", "Bader_charge_e": 0.56}]}, "end_over_the_start_eV": {"r²SCAN": 0.15, "HSE06": 0.23, "DD-PBE0": 0.23, "HISS": 0.27, "HSE06, relaxed": 0.21}, "barrier_eV": {"r²SCAN": 0.36, "HSE06": 0.41, "DD-PBE0": 0.42, "HISS": 0.47, "HSE06, relaxed": 0.39}, "barrier's_range_across_methods": {"eV": 0.11, "percent_of_their_mean": 26}, "notes": ["It has no rates, as the start or the saddle has another imaginary mode, or the saddle none."]}, {"hop": "the proton moves to another O", "saddles_on_the_way": 3, "H_moves_Å": [3.87], "film's_change": {"furthest_move": "In by 1.09 Å", "move_over_0.5_Å": "1 In and 1 O", "bonds_broken": "2 In–O", "bonds_made": "3 In–O"}, "saddle": {"its_unstable_mode_moves_most": "H", "hydrogen": [{"nearest_O_Å": 1.154, "next_O_Å": 1.27, "between_those_O_Å": 2.38, "nearest_O's_metals": "In at 2.13 Å (6 O), In at 2.21 Å (6 O), In at 2.28 Å (6 O)", "Bader_charge_e": 0.61}], "atoms_within_3.5_Å_of_the_moving_H_xyz": "H 0.00 0.00 0.00; O -1.13 -0.22 0.13; O 1.19 0.25 0.37; In -0.38 0.70 2.07; In -1.02 -2.11 -1.01; In 1.49 2.10 -0.52; O 1.03 -2.34 -0.93; O 0.29 -1.29 2.38; In 1.93 -1.77 0.90; O 0.06 2.01 -2.11; O -0.22 2.98 0.47; O -0.27 -0.92 -2.93; In -3.18 0.13 -0.29; In 1.89 -1.00 -2.52", "imaginary_wavenumber_cm⁻¹": 658}, "end": {"hydrogen_is": "a hydroxyl", "hydrogen": [{"nearest_O_Å": 0.975, "next_O_Å": 2.07, "between_those_O_Å": 3.03, "nearest_O's_metals": "In at 2.23 Å (6 O), In at 2.28 Å (6 O), In at 2.29 Å (6 O)", "Bader_charge_e": 0.58}]}, "end_over_the_start_eV": {"r²SCAN": -0.02, "HSE06": 0.01, "DD-PBE0": 0.0, "HISS": 0.01, "HSE06, relaxed": 0.0}, "barrier_eV": {"r²SCAN": 0.59, "HSE06": 0.61, "DD-PBE0": 0.62, "HISS": 0.66, "HSE06, relaxed": 0.6}, "barrier's_range_across_methods": {"eV": 0.07, "percent_of_their_mean": 11}, "zero-point_change_eV": -0.1, "other_saddles_that_slow_it": [{"over_r²SCAN's_highest_eV": {"r²SCAN": -0.05, "HSE06": -0.05, "DD-PBE0": -0.06, "HISS": -0.07}, "imaginary_wavenumber_cm⁻¹": 240, "zero-point_change_eV": -0.01, "prefactor_THz": {"100 °C": 9.4, "250 °C": 11.0, "400 °C": 12.0}}], "rates": {"100 °C": {"prefactor_THz": 34.0, "log10_of_the_rate_per_second": {"r²SCAN": 5.3, "HSE06": 5.1, "DD-PBE0": 5.0, "HISS": 4.5, "HSE06, relaxed": 5.1}, "range_in_decades": 0.8, "H's_rate_over_D's": 2.2}, "250 °C": {"prefactor_THz": 14.0, "log10_of_the_rate_per_second": {"r²SCAN": 7.3, "HSE06": 7.1, "DD-PBE0": 7.1, "HISS": 6.7, "HSE06, relaxed": 7.2}, "range_in_decades": 0.6, "H's_rate_over_D's": 1.9}, "400 °C": {"prefactor_THz": 8.8, "log10_of_the_rate_per_second": {"r²SCAN": 8.4, "HSE06": 8.3, "DD-PBE0": 8.2, "HISS": 8.0, "HSE06, relaxed": 8.3}, "range_in_decades": 0.5, "H's_rate_over_D's": 1.7}}, "notes": ["Its rates, and H's over D's (in r²SCAN), count the other saddle given too, while the barrier and the prefactor beside them are those of r²SCAN's highest alone. A height over it is from single points at both saddles, as the search left them, with spin tested only at a narrow gap. Relaxed HSE06 takes HSE06's."]}, {"hop": "the proton moves to another O", "saddles_on_the_way": 3, "at_the_highest": "H turns on its O", "H_moves_Å": [2.9], "film's_change": {"furthest_move": "O by 0.72 Å", "move_over_0.5_Å": "2 O and 1 In", "bonds_broken": "4 In–O", "bonds_made": "1 In–O"}, "saddle": {"its_unstable_mode_moves_most": "H", "hydrogen": [{"nearest_O_Å": 0.969, "next_O_Å": 2.16, "between_those_O_Å": 2.7, "nearest_O's_metals": "In at 2.16 Å (6 O), In at 2.28 Å (6 O), In at 2.48 Å (6 O), In at 2.59 Å (6 O)", "Bader_charge_e": 0.56}], "atoms_within_3.5_Å_of_the_moving_H_xyz": "H 0.00 0.00 0.00; O 0.07 0.48 0.84; O 1.28 0.77 -1.56; O -0.52 -2.07 -0.58; In -0.11 2.35 -0.23; In 0.43 -1.91 1.36; O 1.97 -1.52 0.03; In 0.14 -0.91 -2.39; O -2.80 -0.03 0.47; Ga 2.80 -0.02 -0.62; In -1.81 0.81 2.10; O -1.47 2.02 -1.78; O -1.28 -1.23 2.61; In -2.62 -1.90 -0.55; In 1.96 1.52 2.27; O -1.98 -0.83 -2.62; O 0.08 1.01 3.33", "imaginary_wavenumber_cm⁻¹": 207}, "end": {"hydrogen_is": "a hydroxyl", "hydrogen": [{"nearest_O_Å": 0.991, "next_O_Å": 1.66, "between_those_O_Å": 2.62, "nearest_O's_metals": "In at 2.17 Å (5 O), In at 2.30 Å (6 O), In at 2.35 Å (6 O)", "Bader_charge_e": 0.59}]}, "end_over_the_start_eV": {"r²SCAN": 0.38, "HSE06": 0.21, "DD-PBE0": 0.2, "HISS": 0.03, "HSE06, relaxed": 0.2}, "barrier_eV": {"r²SCAN": 0.6, "HSE06": 0.54, "DD-PBE0": 0.54, "HISS": 0.43, "HSE06, relaxed": 0.49}, "barrier's_range_across_methods": {"eV": 0.17, "percent_of_their_mean": 33}, "zero-point_change_eV": 0.04, "other_saddles_that_slow_it": [{"over_r²SCAN's_highest_eV": {"r²SCAN": -0.06, "HSE06": 0.01, "DD-PBE0": 0.02, "HISS": 0.15}, "imaginary_wavenumber_cm⁻¹": 240, "zero-point_change_eV": -0.01, "prefactor_THz": {"100 °C": 9.4, "250 °C": 11.0, "400 °C": 12.0}}], "rates": {"100 °C": {"prefactor_THz": 0.71, "log10_of_the_rate_per_second": {"r²SCAN": 3.8, "HSE06": 4.5, "DD-PBE0": 4.5, "HISS": 5.1, "HSE06, relaxed": 5.1}, "range_in_decades": 1.3, "H's_rate_over_D's": 1.0}, "250 °C": {"prefactor_THz": 1.0, "log10_of_the_rate_per_second": {"r²SCAN": 6.2, "HSE06": 6.7, "DD-PBE0": 6.8, "HISS": 7.3, "HSE06, relaxed": 7.2}, "range_in_decades": 1.1, "H's_rate_over_D's": 1.0}, "400 °C": {"prefactor_THz": 1.2, "log10_of_the_rate_per_second": {"r²SCAN": 7.6, "HSE06": 8.0, "DD-PBE0": 8.0, "HISS": 8.5, "HSE06, relaxed": 8.3}, "range_in_decades": 0.9, "H's_rate_over_D's": 1.0}}, "notes": ["Its rates, and H's over D's (in r²SCAN), count the other saddle given too, while the barrier and the prefactor beside them are those of r²SCAN's highest alone. A height over it is from single points at both saddles, as the search left them, with spin tested only at a narrow gap. Relaxed HSE06 takes HSE06's."]}, {"hop": "the proton moves to another O", "saddles_on_the_way": 3, "at_the_highest": "H turns on its O", "H_moves_Å": [4.02], "film's_change": {"furthest_move": "Ga by 0.45 Å", "bonds_broken": "1 Ga–O", "bonds_made": "1 In–O and 2 Ga–O"}, "saddle": {"its_unstable_mode_moves_most": "H", "hydrogen": [{"nearest_O_Å": 0.963, "next_O_Å": 2.21, "between_those_O_Å": 2.95, "nearest_O's_metals": "In at 2.07 Å (6 O), In at 2.16 Å (6 O)", "Bader_charge_e": 0.55}], "atoms_within_3.5_Å_of_the_moving_H_xyz": "H 0.00 0.00 0.00; O 0.10 0.86 0.42; Ga 0.20 -1.87 0.97; O -1.50 -1.61 0.20; O 1.37 -1.67 -0.44; In -1.15 1.94 -0.83; O 0.84 -0.85 2.35; O 0.47 1.42 -2.33; In -0.24 1.10 2.54; In 2.27 -0.17 -1.65; O -2.20 0.70 -2.26; O -2.96 1.37 0.27; O 2.86 1.50 -0.55; In -2.63 -1.34 -1.81; O -1.76 -0.41 2.96; In -3.17 -0.53 1.35", "imaginary_wavenumber_cm⁻¹": 282}, "end": {"hydrogen_is": "a hydroxyl", "hydrogen": [{"nearest_O_Å": 0.979, "next_O_Å": 1.9, "between_those_O_Å": 2.86, "nearest_O's_metals": "Ga at 2.13 Å (5 O), In at 2.13 Å (6 O), In at 2.23 Å (6 O)", "Bader_charge_e": 0.6}]}, "end_over_the_start_eV": {"r²SCAN": -0.01, "HSE06": -0.12, "DD-PBE0": -0.13, "HISS": -0.31, "HSE06, relaxed": -0.15}, "barrier_eV": {"r²SCAN": 0.73, "HSE06": 0.78, "DD-PBE0": 0.78, "HISS": 0.83, "HSE06, relaxed": 0.78}, "barrier's_range_across_methods": {"eV": 0.1, "percent_of_their_mean": 13}, "zero-point_change_eV": -0.03, "rates": {"100 °C": {"prefactor_THz": 11.0, "log10_of_the_rate_per_second": {"r²SCAN": 3.2, "HSE06": 2.6, "DD-PBE0": 2.5, "HISS": 1.9, "HSE06, relaxed": 2.5}, "range_in_decades": 1.4, "H's_rate_over_D's": 1.1}, "250 °C": {"prefactor_THz": 12.0, "log10_of_the_rate_per_second": {"r²SCAN": 6.1, "HSE06": 5.6, "DD-PBE0": 5.6, "HISS": 5.1, "HSE06, relaxed": 5.5}, "range_in_decades": 1.0, "H's_rate_over_D's": 1.1}, "400 °C": {"prefactor_THz": 13.0, "log10_of_the_rate_per_second": {"r²SCAN": 7.7, "HSE06": 7.3, "DD-PBE0": 7.3, "HISS": 6.9, "HSE06, relaxed": 7.3}, "range_in_decades": 0.7, "H's_rate_over_D's": 1.1}}}], "notes": ["It also shifts to and from a neighbouring place, over less than 0.2 eV and with too low a barrier back to count as a hop."]}, {"charge": "−1", "start": {"hydrogen_is": "H on metal", "hydrogen": [{"nearest_O_Å": 2.484, "its_metals": "In at 1.78 Å (5 O), In at 1.93 Å (4 O)", "Bader_charge_e": -0.42}]}, "search": "22 relaxations at neighbouring places, 12 NEBs and 16 saddles", "ionising": "It can give electrons to the conduction band, as it becomes a hydroxyl. In r²SCAN the lowest such way found has its top 0.61 eV over the start. That is only an upper bound, and has no rate, since the band lies well over its true edge at this k-point. That way is lower than any hop that was found at this charge, so in r²SCAN it would probably ionise first.", "hops": [{"hop": "from H on metal to a hydroxyl", "saddles_on_the_way": 1, "H_moves_Å": [1.36], "film's_change": {"furthest_move": "In by 0.64 Å", "move_over_0.5_Å": "1 In and 1 O", "bonds_broken": "1 In–O"}, "saddle": {"its_unstable_mode_moves_most": "H", "hydrogen": [{"nearest_O_Å": 1.421, "next_O_Å": 2.54, "between_those_O_Å": 2.81, "nearest_O's_metals": "Ga at 2.01 Å (5 O), In at 2.05 Å (5 O), In at 2.16 Å (6 O)", "its_metals": "In at 1.92 Å (5 O), In at 2.12 Å (4 O)", "Bader_charge_e": -0.08}], "atoms_within_3.5_Å_of_the_moving_H_xyz": "H 0.00 0.00 0.00; O 1.24 -0.67 0.17; In -0.31 1.63 -0.97; In -1.77 0.21 1.15; O 0.10 0.36 2.52; In 0.45 -2.54 0.48; In 1.99 0.90 1.46; O 1.08 0.53 -2.44; O 1.22 2.50 0.29; O -1.28 -1.82 1.71; Ga 2.47 -0.42 -1.41; O -2.86 -0.68 -0.42; O -0.53 -2.84 -1.37; O -2.02 2.61 -0.10; O 1.90 -2.06 -1.99; O -1.72 1.55 -2.62", "imaginary_wavenumber_cm⁻¹": 1171}, "end": {"hydrogen_is": "a hydroxyl", "hydrogen": [{"nearest_O_Å": 0.99, "next_O_Å": 2.52, "between_those_O_Å": 2.87, "nearest_O's_metals": "In at 2.10 Å (5 O), Ga at 2.14 Å (5 O), In at 2.22 Å (6 O)", "Bader_charge_e": 0.47}], "trapped_electrons": {"of_the_highest_filled_level": "In with 5 O has 13% (and gains 0.51 e), In with 4 O has 11% (and gains 0.38 e)", "closest_of_those_metals": "In–In at 2.86 Å, against 3.46 in the perfect film"}}, "end_over_the_start_eV": {"r²SCAN": 0.08, "HSE06": 0.12, "DD-PBE0": 0.16, "HISS": 0.45, "HSE06, relaxed": 0.06}, "barrier_eV": {"r²SCAN": 0.62, "HSE06": 0.7, "DD-PBE0": 0.72, "HISS": 0.93, "HSE06, relaxed": 0.69}, "barrier's_range_across_methods": {"eV": 0.31, "percent_of_their_mean": 42}, "zero-point_change_eV": -0.08, "rates": {"100 °C": {"prefactor_THz": 54.0, "log10_of_the_rate_per_second": {"HSE06": 4.3, "DD-PBE0": 4.0, "HISS": 1.2, "HSE06, relaxed": 4.4}, "range_in_decades": 3.2, "H's_rate_over_D's": 3.4}, "250 °C": {"prefactor_THz": 19.0, "log10_of_the_rate_per_second": {"HSE06": 6.6, "DD-PBE0": 6.3, "HISS": 4.3, "HSE06, relaxed": 6.6}, "range_in_decades": 2.3, "H's_rate_over_D's": 2.1}, "400 °C": {"prefactor_THz": 12.0, "log10_of_the_rate_per_second": {"HSE06": 7.9, "DD-PBE0": 7.7, "HISS": 6.1, "HSE06, relaxed": 7.9}, "range_in_decades": 1.8, "H's_rate_over_D's": 1.8}}, "notes": ["At the saddle, in r²SCAN, the highest filled level lies over the conduction edge or within 0.3 eV of it, so in a larger cell the band may take its electrons.", "At the end, in r²SCAN and HSE06, the highest filled level lies over the conduction edge or within 0.3 eV of it, so in a larger cell the band may take its electrons."]}]}], "note_on_the_runs": "A run of rough relaxations has up to four, with the time of all and the steps of the longest.", "run_times": ["rough r²SCAN relaxations of a search, in our DFT code, 15 runs (181 atoms): 104 to 551 s each on 8 vCPUs (AMD EPYC, Intel Xeon).", "rough r²SCAN bands, with their saddles and descents, in our DFT code, 56 runs (181 atoms): 147 to 1,950 s each on 8 vCPUs (AMD EPYC, Intel Xeon).", "r²SCAN saddle search and single point, in our DFT code, 7 runs (181 atoms): 270 to 416 s each on 8 vCPUs (AMD EPYC, AMD EPYC 9755, Intel Xeon).", "a rough r²SCAN saddle and its descents, in our DFT code (181 atoms): 767 s on 4 vCPUs (AMD EPYC).", "single points in HSE06, DD-PBE0, HISS, with the search for lower states, in our DFT code, 5 runs (181 atoms): 41 to 50 s each on one H100.", "HSE06 saddle search and single point, in our DFT code, 3 runs (181 atoms): 35 to 89 s each on one H100.", "r²SCAN relaxation and single point, in our DFT code, 5 runs (181 atoms): 196 to 560 s each on 8 vCPUs (AMD EPYC, Intel Xeon).", "HSE06 relaxation and single point, in our DFT code, 3 runs (181 atoms): 23 to 29 s each on one H100.", "the whole cell's rough r²SCAN force constants, by finite differences, in our DFT code, 10 runs (181 atoms): 190 to 220 s each on one H100.", "single points in HSE06, DD-PBE0, HISS, with the search for lower states, in our DFT code, 5 runs (181 atoms): 730 to 2,589 s each on 16 vCPUs (AMD EPYC).", "HSE06 saddle search and single point, in our DFT code, 2 runs (181 atoms): 977 to 1,137 s each on 16 vCPUs (AMD EPYC).", "HSE06 relaxation and single point, in our DFT code, 2 runs (181 atoms): 395 to 603 s each on 16 vCPUs (AMD EPYC, Intel Xeon).", "single points in r²SCAN, HSE06, DD-PBE0, HISS, with the search for lower states, in our DFT code, 6 runs (181 atoms): 42 to 78 s each on one H100."]}